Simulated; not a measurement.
{"material": "KNbO₃/AgNbO₃ on AgNbO₃(001)", "family": "junctions of perovskite oxides", "design": {"substrate": "AgNbO3", "face": "001", "first": "KNbO3", "second": "AgNbO3"}, "junction": "KNbO₃/AgNbO₃ on AgNbO₃(001)", "structure": "perovskite", "substrate": "AgNbO₃", "face": "(001)", "method": {"program": "dft", "version": "0.2.0 for most permittivities and relaxations of superlattices", "settings": "PAW at 520 eV. Each layer is relaxed in r²SCAN as a strained bulk crystal. Its band edges are those of a dielectric-dependent hybrid, which is PBE0 with its share of exact exchange set once to the inverse of the layer's electronic permittivity in r²SCAN. r²SCAN adds the shifts from a finer k-mesh and from spin–orbit coupling. The potentials at the atoms of an r²SCAN superlattice line up the two layers, whose middles are held while the interfaces relax, and the barriers are the mean of its two interfaces'."}, "check_against_measurements": {"summary": "The barrier for holes was compared with five measured junctions (Schafranek et al., 2011; Treske et al., 2015; Baniecki et al., 2017; Kim et al., 2019; Hoffmann et al., 2026), which are too few for a verdict. Two of the five are photoemission values that their authors think 0.3 and 0.4 eV too small, and two more junctions were left out since laboratories disagree. Its mean error was 0.58 eV in a value, more than the measured values' mean size of 0.34 eV, and 0.43 eV in a change between two junctions, which beats predicting no change (0.73 eV) only through one of the five. Two barriers calculated as 1.1 eV were measured as 0.16 and 0.30 eV, and one calculated as −0.54 eV as 0.15 eV. HSE06, which hadn't been chosen beforehand, did better on the same five, with 0.37 eV in a value and 0.16 eV in a change. The barrier for electrons did worse than predicting no change, with a mean error of 1.2 eV on six junctions, whose values were derived from valence offsets and gaps, or from tunnelling fits that their authors call underestimates (Kim et al., 2017 and 2019; Cho et al., 2021). Alloys and the gaps are unchecked.", "properties": {"barrier for holes": {"bar": "missed, with too few cases, an error in a change of 0.43 eV, against a bar of 0.35 and 0.73 for predicting no change, and an error in a value of 0.58 eV, against a bar of 0.17", "least_change_taken_as_resolved": "0.75 eV"}}, "failed": {"barrier for electrons": "an error in a change of 0.83 eV, against a bar of 0.13 and 0.27 for predicting no change"}}, "warnings": "An alloy is one small ordered cell, the interfaces are undoped, and the atoms don't vibrate. Whether a layer could be grown, or would relax its strain, separate or take another structure, is untested. Each bulk layer keeps a centre of inversion, so a ferroelectric is calculated unpolarised. The superlattice's free planes can polarise. In five junctions with a titanate, barring their moves in the plane changed the r²SCAN line-up by up to 0.05 eV. Relaxed in the DFT code's r²SCAN, eleven alloys' lattice constants lay from 0.1% below to 0.8% above the interpolated ones, so an alloy's strains can be out by that much. Two B cations in equal amounts are in rock-salt order, whose gap may be far from a random alloy's. The layers share an AO plane at one interface and a BO₂ plane at the other, and the barriers are the mean of the two. Those planes leave no charge even where the cations' valences differ, so any electron gas is left out.", "definitions": "The barrier for electrons is the second layer's conduction edge less the first's, and that for holes is the first's valence edge less the second's. Of the four methods, the last is the result, and the only one that the check against measurements speaks of. The substrate only sets the lattice in the plane. Strain is positive under tension, against a lattice that in an alloy is interpolated linearly between calculated ones.", "barriers_from_the_first_layer_into_the_second_eV": {"r²SCAN": {"electrons": 0.102, "holes": -0.552}, "HSE06": {"electrons": 0.109, "holes": -0.438}, "dielectric-dependent hybrid": {"electrons": 0.026, "holes": -0.704}, "that hybrid with spin–orbit coupling": {"electrons": 0.065, "holes": -0.763}}, "calculated_alignment": "between straddling and staggered, as one barrier is under 0.1 eV", "layers": [{"material": "KNbO₃", "is_an_ordered_model_of_an_alloy": false, "strains_along_the_cell_vectors_in_the_plane_percent": [-1.72, -1.72], "principal_strains_in_the_plane_percent": [-1.72, -1.72], "strain_along_the_growth_percent": 0.68, "mean_bonds_A": {"Nb–O": 1.98}, "mean_B_O_B_angles_degrees": {"in the plane": 179.9, "across the plane": 180.0}, "electronic_permittivity_r2scan": 5.65, "share_of_exact_exchange": 0.177, "orbitals_of_the_edges_r2scan": {"valence": {"O 2p": 1.0}, "conduction": {"Nb 4d": 1.0}}, "gap_eV": {"r²SCAN": 1.99, "HSE06": 2.88, "dielectric-dependent hybrid": 3.006, "that hybrid with spin–orbit coupling": 2.962}, "structure_before_relaxing_A": {"symbols": ["O", "O", "O", "O", "O", "O", "O", "O", "O", "O", "O", "O", "Nb", "Nb", "Nb", "Nb", "K", "K", "K", "K"], "cell": [[5.555, 0.0, 0.0], [0.0, 5.555, 0.0], [0.0, 0.0, 8.075443]], "positions": [[1.249875, 1.527625, -0.201915], [4.027375, 1.249875, 0.201915], [1.527625, 4.305125, -0.201915], [4.305125, 4.027375, 0.201915], [0.277711, 0.0, 2.018861], [2.499789, 2.7775, 2.018861], [1.249875, 1.527625, 4.239636], [4.027375, 1.249875, 3.835807], [1.527625, 4.305125, 4.239636], [4.305125, 4.027375, 3.835807], [-0.277711, 0.0, 6.056582], [3.055211, 2.7775, 6.056582], [0.0, 0.0, 0.0], [2.7775, 2.7775, 0.0], [0.0, 0.0, 4.037721], [2.7775, 2.7775, 4.037721], [2.7775, 0.0, 2.018861], [0.0, 2.7775, 2.018861], [2.7775, 0.0, 6.056582], [0.0, 2.7775, 6.056582]]}, "structure_after_relaxing_A": {"symbols": ["O", "O", "O", "O", "O", "O", "O", "O", "O", "O", "O", "O", "Nb", "Nb", "Nb", "Nb", "K", "K", "K", "K"], "cell": [[5.555, 0.0, 0.0], [0.0, 5.555, 0.0], [0.0, 0.0, 8.046198]], "positions": [[1.387056, 1.390428, 8.045523], [4.164556, 1.387072, 0.000675], [1.390444, 4.167928, 8.045523], [4.167944, 4.164572, 0.000675], [0.000647, 8e-05, 2.01155], [2.776853, 2.77758, 2.01155], [1.387056, 1.390428, 4.023774], [4.164556, 1.387072, 4.022424], [1.390444, 4.167928, 4.023774], [4.167944, 4.164572, 4.022424], [5.554353, -8e-05, 6.034649], [2.778147, 2.77742, 6.034649], [0.0, -0.0, 0.0], [2.7775, 2.7775, 0.0], [0.0, -0.0, 4.023099], [2.7775, 2.7775, 4.023099], [2.777429, -0.000112, 2.01155], [7.1e-05, 2.777388, 2.01155], [2.777571, 0.000112, 6.034649], [-7.1e-05, 2.777612, 6.034649]]}}, {"material": "AgNbO₃", "is_an_ordered_model_of_an_alloy": false, "strains_along_the_cell_vectors_in_the_plane_percent": [0.0, 0.0], "principal_strains_in_the_plane_percent": [-0.0, -0.0], "strain_along_the_growth_percent": 0.13, "mean_bonds_A": {"Nb–O": 1.994}, "mean_B_O_B_angles_degrees": {"in the plane": 159.8, "across the plane": 162.0}, "electronic_permittivity_r2scan": 7.18, "share_of_exact_exchange": 0.139, "orbitals_of_the_edges_r2scan": {"valence": {"O 2p": 0.429, "Ag 4d": 0.57}, "conduction": {"Nb 4d": 0.999}}, "gap_eV": {"r²SCAN": 1.54, "HSE06": 2.551, "dielectric-dependent hybrid": 2.328, "that hybrid with spin–orbit coupling": 2.263}, "structure_before_relaxing_A": {"symbols": ["O", "O", "O", "O", "O", "O", "O", "O", "O", "O", "O", "O", "Nb", "Nb", "Nb", "Nb", "Ag", "Ag", "Ag", "Ag"], "cell": [[5.555, 0.0, 0.0], [0.0, 5.555, 0.0], [0.0, 0.0, 7.856]], "positions": [[1.249875, 1.527625, -0.196399], [4.027375, 1.249875, 0.196399], [1.527625, 4.305125, -0.196399], [4.305125, 4.027375, 0.196399], [0.277752, 0.0, 1.964], [2.499748, 2.7775, 1.964], [1.249875, 1.527625, 4.124399], [4.027375, 1.249875, 3.731601], [1.527625, 4.305125, 4.124399], [4.305125, 4.027375, 3.731601], [-0.277752, 0.0, 5.892], [3.055252, 2.7775, 5.892], [0.0, 0.0, 0.0], [2.7775, 2.7775, 0.0], [0.0, 0.0, 3.928], [2.7775, 2.7775, 3.928], [2.7775, 0.0, 1.964], [0.0, 2.7775, 1.964], [2.7775, 0.0, 5.892], [0.0, 2.7775, 5.892]]}, "structure_after_relaxing_A": {"symbols": ["O", "O", "O", "O", "O", "O", "O", "O", "O", "O", "O", "O", "Nb", "Nb", "Nb", "Nb", "Ag", "Ag", "Ag", "Ag"], "cell": [[5.555, 0.0, 0.0], [0.0, 5.555, 0.0], [0.0, 0.0, 7.865881]], "positions": [[1.192891, 1.581412, 7.648283], [3.970391, 1.196088, 0.217598], [1.584609, 4.358912, 7.648283], [4.362109, 3.973588, 0.217598], [0.306231, 0.05318, 1.96647], [2.471269, 2.83068, 1.96647], [1.192891, 1.581412, 4.150538], [3.970391, 1.196088, 3.715343], [1.584609, 4.358912, 4.150538], [4.362109, 3.973588, 3.715343], [5.248769, -0.05318, 5.899411], [3.083731, 2.72432, 5.899411], [0.0, -0.0, 0.0], [2.7775, 2.7775, 0.0], [0.0, -0.0, 3.932941], [2.7775, 2.7775, 3.932941], [2.779173, -0.045873, 1.96647], [-0.001673, 2.731627, 1.96647], [2.775827, 0.045873, 5.899411], [0.001673, 2.823373, 5.899411]]}}], "superlattice": {"thicknesses_A": {"AgNbO₃": 21.6, "KNbO₃": 26.2}, "atoms_held": [1, 3, 6, 8, 11, 14, 17, 20, 23, 26, 29, 31, 34, 36, 39, 42, 45, 48, 51, 53, 56, 59, 63, 66, 70, 73, 76, 79, 82, 85, 89, 92, 95, 98, 102, 105, 108, 111, 115, 118], "structure_before_relaxing_A": {"symbols": ["O", "O", "O", "O", "O", "O", "O", "O", "O", "O", "O", "O", "O", "O", "O", "O", "O", "O", "O", "O", "O", "O", "O", "O", "O", "O", "O", "O", "O", "O", "O", "O", "O", "Nb", "Nb", "Nb", "Nb", "Nb", "Nb", "Nb", "Nb", "Nb", "Nb", "Nb", "Ag", "Ag", "Ag", "Ag", "Ag", "Ag", "Ag", "Ag", "Ag", "Ag", "Ag", "O", "O", "O", "O", "O", "O", "O", "O", "O", "O", "O", "O", "O", "O", "O", "O", "O", "O", "O", "O", "O", "O", "O", "O", "O", "O", "O", "O", "O", "O", "O", "O", "O", "O", "O", "O", "O", "O", "O", "Nb", "Nb", "Nb", "Nb", "Nb", "Nb", "Nb", "Nb", "Nb", "Nb", "Nb", "Nb", "Nb", "K", "K", "K", "K", "K", "K", "K", "K", "K", "K", "K", "K", "K"], "cell": [[5.555, 0.0, 0.0], [0.0, 5.555, 0.0], [0.0, 0.0, 47.781316]], "positions": [[1.192891, 1.581412, 47.563718], [1.192891, 1.581412, 7.648283], [1.192891, 1.581412, 15.514164], [3.970391, 1.196088, 8.083479], [3.970391, 1.196088, 15.94936], [1.584609, 4.358912, 47.563718], [1.584609, 4.358912, 7.648283], [1.584609, 4.358912, 15.514164], [4.362109, 3.973588, 8.083479], [4.362109, 3.973588, 15.94936], [0.306231, 0.05318, 1.96647], [0.306231, 0.05318, 9.832351], [0.306231, 0.05318, 17.698232], [2.471269, 2.83068, 1.96647], [2.471269, 2.83068, 9.832351], [2.471269, 2.83068, 17.698232], [1.192891, 1.581412, 4.150538], [1.192891, 1.581412, 12.016419], [1.192891, 1.581412, 19.8823], [3.970391, 1.196088, 3.715343], [3.970391, 1.196088, 11.581224], [3.970391, 1.196088, 19.447105], [1.584609, 4.358912, 4.150538], [1.584609, 4.358912, 12.016419], [1.584609, 4.358912, 19.8823], [4.362109, 3.973588, 3.715343], [4.362109, 3.973588, 11.581224], [4.362109, 3.973588, 19.447105], [5.248769, 5.50182, 5.899411], [5.248769, 5.50182, 13.765292], [3.083731, 2.72432, 5.899411], [3.083731, 2.72432, 13.765292], [3.083731, 2.72432, 21.631173], [0.0, 0.0, -0.0], [0.0, 0.0, 7.865881], [0.0, 0.0, 15.731762], [2.7775, 2.7775, 7.865881], [2.7775, 2.7775, 15.731762], [0.0, 0.0, 3.932941], [0.0, 0.0, 11.798822], [0.0, 0.0, 19.664703], [2.7775, 2.7775, 3.932941], [2.7775, 2.7775, 11.798822], [2.7775, 2.7775, 19.664703], [2.779173, 5.509127, 1.96647], [2.779173, 5.509127, 9.832351], [2.779173, 5.509127, 17.698232], [5.553327, 2.731627, 1.96647], [5.553327, 2.731627, 9.832351], [5.553327, 2.731627, 17.698232], [2.775827, 0.045873, 5.899411], [2.775827, 0.045873, 13.765292], [0.001673, 2.823373, 5.899411], [0.001673, 2.823373, 13.765292], [0.001673, 2.823373, 21.631173], [1.387056, 1.390428, 23.642047], [1.387056, 1.390428, 31.688245], [1.387056, 1.390428, 39.734443], [4.164556, 1.387072, 23.643397], [4.164556, 1.387072, 31.689595], [4.164556, 1.387072, 39.735793], [4.164556, 1.387072, 0.000675], [1.390444, 4.167928, 23.642047], [1.390444, 4.167928, 31.688245], [1.390444, 4.167928, 39.734443], [4.167944, 4.164572, 23.643397], [4.167944, 4.164572, 31.689595], [4.167944, 4.164572, 39.735793], [4.167944, 4.164572, 0.000675], [0.000647, 8e-05, 25.654272], [0.000647, 8e-05, 33.70047], [0.000647, 8e-05, 41.746668], [2.776853, 2.77758, 25.654272], [2.776853, 2.77758, 33.70047], [2.776853, 2.77758, 41.746668], [1.387056, 1.390428, 27.666496], [1.387056, 1.390428, 35.712694], [1.387056, 1.390428, 43.758892], [4.164556, 1.387072, 27.665146], [4.164556, 1.387072, 35.711344], [4.164556, 1.387072, 43.757542], [1.390444, 4.167928, 27.666496], [1.390444, 4.167928, 35.712694], [1.390444, 4.167928, 43.758892], [4.167944, 4.164572, 27.665146], [4.167944, 4.164572, 35.711344], [4.167944, 4.164572, 43.757542], [5.554353, 5.55492, 21.631173], [5.554353, 5.55492, 29.677371], [5.554353, 5.55492, 37.723569], [5.554353, 5.55492, 45.769767], [2.778147, 2.77742, 29.677371], [2.778147, 2.77742, 37.723569], [2.778147, 2.77742, 45.769767], [0.0, 0.0, 23.642722], [0.0, 0.0, 31.68892], [0.0, 0.0, 39.735118], [2.7775, 2.7775, 23.642722], [2.7775, 2.7775, 31.68892], [2.7775, 2.7775, 39.735118], [2.7775, 2.7775, -0.0], [0.0, 0.0, 27.665821], [0.0, 0.0, 35.712019], [0.0, 0.0, 43.758217], [2.7775, 2.7775, 27.665821], [2.7775, 2.7775, 35.712019], [2.7775, 2.7775, 43.758217], [2.777429, 5.554888, 25.654272], [2.777429, 5.554888, 33.70047], [2.777429, 5.554888, 41.746668], [7.1e-05, 2.777388, 25.654272], [7.1e-05, 2.777388, 33.70047], [7.1e-05, 2.777388, 41.746668], [2.777571, 0.000112, 21.631173], [2.777571, 0.000112, 29.677371], [2.777571, 0.000112, 37.723569], [2.777571, 0.000112, 45.769767], [5.554929, 2.777612, 29.677371], [5.554929, 2.777612, 37.723569], [5.554929, 2.777612, 45.769767]]}, "structure_after_relaxing_A": {"symbols": ["O", "O", "O", "O", "O", "O", "O", "O", "O", "O", "O", "O", "O", "O", "O", "O", "O", "O", "O", "O", "O", "O", "O", "O", "O", "O", "O", "O", "O", "O", "O", "O", "O", "Nb", "Nb", "Nb", "Nb", "Nb", "Nb", "Nb", "Nb", "Nb", "Nb", "Nb", "Ag", "Ag", "Ag", "Ag", "Ag", "Ag", "Ag", "Ag", "Ag", "Ag", "Ag", "O", "O", "O", "O", "O", "O", "O", "O", "O", "O", "O", "O", "O", "O", "O", "O", "O", "O", "O", "O", "O", "O", "O", "O", "O", "O", "O", "O", "O", "O", "O", "O", "O", "O", "O", "O", "O", "O", "O", "Nb", "Nb", "Nb", "Nb", "Nb", "Nb", "Nb", "Nb", "Nb", "Nb", "Nb", "Nb", "Nb", "K", "K", "K", "K", "K", "K", "K", "K", "K", "K", "K", "K", "K"], "cell": [[5.555, 0.0, 0.0], [0.0, 5.555, 0.0], [0.0, 0.0, 47.781316]], "positions": [[1.501422, 1.330963, 47.66306], [1.192891, 1.581412, 7.648283], [1.1627, 1.60627, 15.513575], [3.970391, 1.196088, 8.083479], [3.917119, 1.145913, 15.90776], [1.276731, 4.108456, 47.662863], [1.584609, 4.358912, 7.648283], [1.614055, 4.381975, 15.556968], [4.362109, 3.973588, 8.083479], [4.411101, 3.933585, 15.956467], [0.244269, 0.042129, 1.976759], [0.306231, 0.05318, 9.832351], [0.237939, 0.101091, 17.699596], [2.533844, 2.820131, 1.976746], [2.471269, 2.83068, 9.832351], [2.538765, 2.747188, 17.688043], [1.142354, 1.636783, 4.135778], [1.192891, 1.581412, 12.016419], [1.169636, 1.612366, 19.890193], [3.90863, 1.153495, 3.732953], [3.970391, 1.196088, 11.581224], [3.955414, 1.180207, 19.546241], [1.635636, 4.41433, 4.136024], [1.584609, 4.358912, 12.016419], [1.610055, 4.396136, 19.697135], [4.42435, 3.930958, 3.733281], [4.362109, 3.973588, 11.581224], [4.377316, 3.957785, 19.54031], [5.261832, 5.490177, 5.90069], [5.248769, 5.50182, 13.765292], [3.07091, 2.712389, 5.900733], [3.083731, 2.72432, 13.765292], [2.934281, 2.812318, 21.65288], [0.001976, -0.065345, 0.002592], [0.0, 0.0, 7.865881], [-0.037091, 0.164047, 15.72365], [2.7775, 2.7775, 7.865881], [2.814962, 2.935971, 15.734354], [-0.040857, 0.186998, 3.939023], [0.0, 0.0, 11.798822], [-0.135539, -0.000807, 19.64435], [2.81863, 2.964497, 3.939051], [2.7775, 2.7775, 11.798822], [2.622576, 2.82241, 19.680652], [2.737397, 5.585494, 1.940516], [2.779173, 5.509127, 9.832351], [2.700221, 5.615674, 17.698915], [5.595723, 2.808108, 1.94044], [5.553327, 2.731627, 9.832351], [5.561885, 2.772187, 17.725732], [2.740664, 0.118259, 5.915541], [2.775827, 0.045873, 13.765292], [0.037339, 2.895952, 5.915394], [0.001673, 2.823373, 13.765292], [-0.066247, 2.807316, 21.681822], [1.391945, 1.367058, 23.604733], [1.387056, 1.390428, 31.688245], [1.375082, 1.426804, 39.730626], [4.1419, 1.362471, 23.689471], [4.164556, 1.387072, 31.689595], [4.180112, 1.427215, 39.739847], [4.321734, 1.603804, 0.103191], [1.357035, 4.128334, 23.618006], [1.390444, 4.167928, 31.688245], [1.402669, 4.204321, 39.730637], [4.157607, 4.160498, 23.729186], [4.167944, 4.164572, 31.689595], [4.152622, 4.204684, 39.739807], [4.011415, 4.381331, 0.102927], [0.028504, 0.012958, 25.660745], [0.000647, 8e-05, 33.70047], [0.014091, 0.009389, 41.746533], [2.74803, 2.775595, 25.660051], [2.776853, 2.77758, 33.70047], [2.763766, 2.786925, 41.746558], [1.373993, 1.426826, 27.683951], [1.387056, 1.390428, 35.712694], [1.395035, 1.374166, 43.780225], [4.17804, 1.426484, 27.662467], [4.164556, 1.387072, 35.711344], [4.144605, 1.361218, 43.729736], [1.40322, 4.204404, 27.678404], [1.390444, 4.167928, 35.712694], [1.383011, 4.151684, 43.780307], [4.153171, 4.202256, 27.657586], [4.167944, 4.164572, 35.711344], [4.188436, 4.138687, 43.729766], [5.463384, 5.480975, 21.651497], [5.549363, 5.561028, 29.680172], [5.554353, 5.55492, 37.723569], [5.48508, 5.579325, 45.770092], [2.782089, 2.786056, 29.680032], [2.778147, 2.77742, 37.723569], [2.847997, 2.801729, 45.770138], [-0.022136, 0.078985, 23.641301], [0.0, 0.0, 31.68892], [0.000996, -0.055095, 39.73549], [2.769714, 2.861171, 23.658735], [2.7775, 2.7775, 31.68892], [2.776727, 2.722408, 39.735433], [2.77626, 2.712198, 0.002512], [-0.003579, -0.055864, 27.664536], [0.0, 0.0, 35.712019], [-0.004904, 0.06185, 43.758235], [2.770364, 2.720983, 27.674306], [2.7775, 2.7775, 35.712019], [2.782837, 2.839343, 43.75813], [2.769625, 5.565309, 25.667228], [2.777429, 5.554888, 33.70047], [2.776607, 5.56081, 41.745471], [-0.006543, 2.786104, 25.660189], [7.1e-05, 2.777388, 33.70047], [0.001293, 2.783332, 41.745528], [2.731821, 0.055414, 21.693435], [2.776605, -0.008927, 29.683317], [2.777571, 0.000112, 37.723569], [2.770071, -0.002725, 45.746985], [5.553058, 2.769109, 29.683194], [5.554929, 2.777612, 37.723569], [5.563, 2.774781, 45.747023]]}}, "run_times": ["r²SCAN relaxation of a strained layer in the DFT code, 4 runs (20 atoms): 15 to 44 s each on 16 vCPUs (AMD EPYC).", "r²SCAN bands and permittivity of a strained layer in the DFT code, 2 runs (20 atoms): 60 to 78 s each on 16 vCPUs (AMD EPYC).", "r²SCAN, HSE06, dielectric-dependent hybrid and spin–orbit levels of a strained layer in the DFT code, 2 runs (20 atoms): 115 to 140 s each on 16 vCPUs (AMD EPYC).", "r²SCAN relaxation of the superlattice (120 atoms): 427 s on 16 vCPUs (Intel Xeon)."]}